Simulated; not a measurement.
{"formula": "Mn2CoZnN", "space_group": "P4/mmm", "property": "magnetocrystalline anisotropy and orbital moments", "method": {"name": "r²SCAN with spin–orbit coupling, in the projected form, by second variation, summed by tetrahedra, without the spins' canting", "program": "dft", "known_error": "On 20 ferromagnetic metals in our tests, given their measured structures and orders, it had the measured easy direction for 16 and the anisotropy constant within a factor of two for 10, but another order can reverse its sign. r²SCAN has no unique form for spins that can tilt. On 60 random magnets with small cells, in the DFT code but with smearing, older PAW data and coarser k-meshes, the spin–orbit part in its multicollinear form, which we trust less, differed from the projected form's by a median of 21%, and had the other sign for 6."}, "notes": ["The anisotropy is for 0 K, and includes the dipolar energy. We haven't tested the orbital moments against measurements.", "The remaining notes are on the crystal's structure and ground state.", "r²SCAN can give a metal moments that are too large, or that the real one lacks, and can choose the wrong order.", "r²SCAN's large moments on Mn made several metals' volumes over 5% too large in our tests."], "caution": "The crystal's structure or ground state is in some doubt; see the notes after the results.", "structure": {"cell": {"a": 3.939, "c": 3.755}, "sites": [["Mn", "2e", 0, 0.5, 0.5], ["Co", "1a", 0, 0, 0], ["Zn", "1c", 0.5, 0.5, 0], ["N", "1b", 0, 0, 0.5]], "relaxed_in": "r²SCAN", "starting_structure": "a calculated one from the Alexandria database"}, "values": {"anisotropy_constant_MJ_per_m3": -0.07, "anisotropy_energy_meV_per_magnetic_atom": -0.0085, "easy_plane_at_right_angles_to": "c", "direction_is_clear_of_the_k_point_error": true, "field_that_turns_it_out_of_the_plane_T": 0.11, "spin_magnetisation_T": 1.61, "orbital_moments_μB": {"spins along c": {"Mn": 0.01, "Co": 0.078, "Zn": -0.003, "N": -0.004}, "spins along a": {"Mn": 0.012, "Co": 0.047, "Zn": -0.003, "N": -0.002}}}, "ground_state": {"method": "r²SCAN", "program": "dft", "energy_above_hull_meV_per_atom": 71, "magnetic_order": "ferromagnetic", "kind_of_order_is_decided_in_this_method": false}, "notes_on_the_results": {"notes": ["Spin–orbit coupling is added to the collinear state by second variation. In r²SCAN the spin moments within atomic spheres are Mn 3.08, Co 1.31, Zn −0.15, N −0.04 μB. The magnetic atoms are taken to be those of Mn and Co.", "The spins lie in the plane at right angles to c. Along c they cost 0.0085 meV per magnetic atom more, so K = −0.070 MJ/m³, to within about 0.016 from the k-points and how they are summed.", "In meV per magnetic atom, the energy along a less that along c is made of +0.0252 from spin–orbit coupling in second variation with smearing, −0.0039 from removing the smearing and −0.0298 from the dipolar fields between the atoms (without a sample's shape). Half the change in each element's spin–orbit energy is Mn +0.0564, Co −0.0309, Zn +0.0012, N +0.0000. That splits what two elements cause together equally between them, and would add up to the first part if second order were exact.", "Orbital moments are means over a site's atoms, projected on orthogonalised (Löwdin) atomic orbitals, in second variation, and positive where parallel to the atom's spin.", "As a magnet it has no easy axis, and so no magnetic hardness.", "The dipolar part is summed over the spin density of the run without spin–orbit coupling. It leaves out each atom's field on itself, taking an atom to be all the points that lie nearest to it. With touching spheres as the atoms, it would be −0.0243 meV per magnetic atom, in place of −0.0298.", "In its projected form, r²SCAN sees the spin density only along the direction that is being tested, so a tilt of the spins away from that direction has no exchange field. Symmetry lets the spins cant when they lie along some of these directions. The projected form leaves out the energy of that canting, which can exceed the whole anisotropy, and reverse its sign.", "The finest k-mesh has 5,488 points. The directions' energies are summed on it by tetrahedra, which have no smearing but converge more slowly with the k-mesh. The density, the spin and orbital moments and the elements' shares have a Gaussian smearing of 0.1 eV. The PAW data and the cutoff, of 561 eV, are the defaults of the DFT code.", "The remaining notes are on the crystal's structure and ground state.", "The magnetic order is undecided, since the lowest states are too close to rank with confidence."]}, "run_times": {"this_property": ["r²SCAN single point (5 atoms, 686 k-points, spin-polarised): 15 s on 4 vCPUs (Intel Xeon).", "NumPy and SciPy, dipolar sum over the spin density: 2 s on 4 vCPUs (Intel Xeon).", "r²SCAN single point with force-theorem magnetic anisotropy, continued from the converged state (5 atoms, 686 k-points, 5,488-point k-mesh for the non-self-consistent bands, spin-polarised): 93 s on 4 vCPUs (Intel Xeon).", "Together these used 7.3 vCPU-minutes."]}}